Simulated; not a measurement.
{"formula": "ScRhF6", "space_group": "R-3", "property": "electric field gradients and quadrupole couplings", "method": {"name": "r²SCAN", "program": "dft", "known_error": "In our tests on 74 crystals, 83 quadrupole couplings of various elements lay typically 10% from the measured ones, and within 25% four times in five, though small ones can be far off."}, "notes": ["The gradients are for atoms at rest. Vzz is the tensor's principal value of largest size. A coupling is the size of eQVzz/h, for the isotope's tabulated quadrupole moment Q (Stone, IAEA, INDC(NDS)-0833, 2021).", "The remaining notes are on the crystal's structure and ground state.", "In our tests on compounds of Rh, Ir, Pd, Pt or Au with oxygen or a halogen, the gap in r²SCAN was typically 30 to 50% narrower than HSE06's, which may itself be too wide."], "structure": {"cell": {"a": 5.125, "c": 13.944}, "sites": [["Sc", "3a", 0, 0, 0], ["Rh", "3b", 0, 0, 0.5], ["F", "18f", 0.0053, 0.3717, 0.2494]], "relaxed_in": "r²SCAN", "starting_structure": "a calculated one, made by putting other elements into a structure from the Materials Project or the Crystallography Open Database and relaxing it with the learned potential PET-OMat"}, "values": {"sites": {"Sc": {"Vzz_1e21_V_per_m2": -0.64, "asymmetry": 0.0, "Vzz_axis": "along c", "isotope": "45Sc", "quadrupole_coupling_size_MHz": 3.38, "highest_NQR_line_MHz": 0.724}, "Rh": {"Vzz_1e21_V_per_m2": 0.45, "asymmetry": 0.0}, "F": {"Vzz_1e21_V_per_m2": 15.0, "asymmetry": 0.14}}}, "ground_state": {"method": "r²SCAN", "program": "dft", "energy_above_hull_meV_per_atom": 22, "magnetic_order": "none"}, "run_times": {"this_property": ["r²SCAN single point with electric field gradients (8 atoms, 432 k-points): 11 s on 4 vCPUs (AMD EPYC)."]}}